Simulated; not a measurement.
{"formula": "CuRhSnS4", "space_group": "Imma", "property": "Seebeck coefficient against doping and temperature", "of": {"carriers": "holes"}, "method": {"name": "Boltzmann equation at a constant relaxation time, on r²SCAN's bands with spin–orbit coupling", "program": "The DFT code and BoltzTraP2 26.3.1", "known_error": "In our tests on 18 doped crystals with gaps under 1 eV in r²SCAN, it missed 76 measured coefficients by 24 μV/K in the median, and nine in ten by under 100."}, "notes": ["BoltzTraP2 interpolated the bands from 321 k-points that symmetry leaves distinct, and misses further points near the edges by about 1 meV.", "Each mass is that of one parabolic band with as many holes and the same conductivity or Seebeck coefficient. Those are of the holes alone, and count the undoped crystal's own among them.", "The values without an axis are for grains of all orientations side by side.", "While one sign of carrier conducts, the coefficient depends on how the relaxation time changes with energy, and not on its length. The second set of values has scattering in proportion to the density of states, which in doped crystals missed measurements by more, nearly always falling short, and sometimes had the wrong sign.", "Doping only moves the Fermi level in the static crystal's bands, which is crude at 10²¹ per cm³. Phonon drag and polarons are left out, and whether the crystal can be so doped or so heated isn't calculated.", "The remaining notes are on the crystal's structure and ground state.", "r²SCAN puts Cu's and Ag's filled d levels too high, so such a compound's gap is typically 0.6 to 1.1 eV too narrow, and can close."], "caution": "Some of these results are doubtful; see the notes after them.", "values": {"net_doping_per_cm3": [1e+18, 1e+19, 1e+20, 1e+21], "seebeck_coefficient_microvolt_per_K": {"300 K": [566, 370, 188, 83], "600 K": [687, 501, 309, 152], "900 K": [-224, 447, 378, 199]}, "seebeck_coefficient_with_scattering_by_density_of_states_microvolt_per_K": {"300 K": [491, 295, 114, -11], "600 K": [580, 400, 207, 45], "900 K": [-368, 266, 275, 100]}, "seebeck_coefficient_by_axis_microvolt_per_K": {"a": {"300 K": [565, 368, 183, 58], "600 K": [670, 478, 285, 123], "900 K": [-73, 468, 351, 171]}, "b": {"300 K": [577, 381, 206, 115], "600 K": [714, 540, 349, 187], "900 K": [-380, 388, 412, 228]}, "c": {"300 K": [562, 366, 192, 116], "600 K": [712, 530, 339, 182], "900 K": [-260, 454, 405, 222]}}, "conductivity_over_relaxation_time_1e18_per_ohm_m_s": {"300 K": [0.029, 0.28, 2.6, 16], "600 K": [0.019, 0.18, 1.8, 14], "900 K": [0.09, 0.15, 1.3, 11]}, "conductivity_over_relaxation_time_by_axis_1e18_per_ohm_m_s": {"a": {"300 K": [0.057, 0.56, 5.3, 28], "600 K": [0.034, 0.33, 3.2, 21], "900 K": [0.11, 0.23, 2.0, 16]}, "b": {"300 K": [0.011, 0.11, 1.1, 9.2], "600 K": [0.0094, 0.093, 0.91, 8.3], "900 K": [0.084, 0.095, 0.78, 7.3]}, "c": {"300 K": [0.018, 0.17, 1.6, 12], "600 K": [0.013, 0.13, 1.2, 11], "900 K": [0.079, 0.12, 1.0, 9.5]}}, "undoped_seebeck_coefficient_microvolt_per_K": {"600 K": -410, "900 K": -356}, "undoped_seebeck_coefficient_with_scattering_by_density_of_states_microvolt_per_K": {"600 K": -547, "900 K": -433}, "undoped_seebeck_coefficient_by_axis_microvolt_per_K": {"a": {"600 K": -160, "900 K": -232}, "b": {"600 K": -637, "900 K": -469}, "c": {"600 K": -504, "900 K": -384}}, "undoped_conductivity_over_relaxation_time_1e18_per_ohm_m_s": {"600 K": 0.0032, "900 K": 0.1}, "undoped_conductivity_over_relaxation_time_by_axis_1e18_per_ohm_m_s": {"a": {"600 K": 0.0039, "900 K": 0.11}, "b": {"600 K": 0.0031, "900 K": 0.1}, "c": {"600 K": 0.0028, "900 K": 0.092}}, "undoped_carriers_of_each_sign_per_cm3": {"600 K": 4.6e+16, "900 K": 1.7e+18}, "fermi_level_below_the_valence_band_top_eV": {"300 K": [-0.1, -0.04, 0.03, 0.14], "600 K": [-0.29, -0.17, -0.05, 0.1], "900 K": [-0.44, -0.33, -0.15, 0.05]}, "conductivity_mass_in_electron_masses": {"300 K": [0.99, 0.99, 1.1, 1.7], "600 K": [1.5, 1.5, 1.6, 2.1], "900 K": [2.2, 2.2, 2.2, 2.6]}, "seebeck_mass_in_electron_masses": {"300 K": [1.8, 1.8, 1.9, 2.9], "600 K": [2.4, 2.5, 2.5, 3.1], "900 K": [2.9, 2.9, 3.0, 3.2]}, "highest_power_factor_over_relaxation_time_1e10_W_per_m_K2_s": {"300 K": 11, "600 K": 31, "900 K": 43}, "doping_at_that_power_factor_per_cm3": {"300 K": 1e+21, "600 K": 1e+21, "900 K": 1e+21}, "seebeck_coefficient_at_that_power_factor_microvolt_per_K": {"300 K": 83, "600 K": 152, "900 K": 199}, "with_a_coefficient_of_at_least_100_microvolt_per_K": {"highest_power_factor_over_relaxation_time_1e10_W_per_m_K2_s": {"300 K": 10}, "doping_at_that_power_factor_per_cm3": {"300 K": 5e+20}, "seebeck_coefficient_at_that_power_factor_microvolt_per_K": {"300 K": 101}}, "gap_of_these_bands_eV": 0.85}, "structure": {"cell": {"a": 7.175, "b": 7.209, "c": 10.108}, "sites": [["Cu", "4e", 0, 0.25, 0.6304], ["Rh", "4c", 0.25, 0.25, 0.25], ["Sn", "4a", 0, 0, 0], ["S", "8h", 0, 0.0265, 0.2498], ["S", "8i", 0.2487, 0.25, 0.4864]], "relaxed_in": "r²SCAN", "starting_structure": "a calculated one from the Alexandria database"}, "ground_state": {"method": "r²SCAN", "program": "dft", "energy_above_hull_meV_per_atom": 0, "magnetic_order": "none"}, "notes_on_the_results": {"notes": ["The undoped crystal's own electrons and holes change the coefficient by 10 μV/K or more up to 10¹⁸ per cm³ at 600 K and up to 10¹⁹ at 900 K, and the second set's often at heavier doping and lower temperature too. Those values, of which some even have their sign reversed, hang on the gap, and on giving electrons and holes the same relaxation time. r²SCAN usually makes a gap too narrow. HSE06 gives these bands a gap of 1.55 eV.", "The bands have a gap of 0.85 eV, against a gap of 0.85 eV without spin–orbit coupling.", "Within 0.3 eV of their top, the valence bands have maxima at a point near k = (0, 0, 0.28) (2 valleys), at a point near k = (0.25, 0, 0) (2 valleys, 0.09 eV lower), at Γ (one valley, 0.16 eV lower), at a point near k = (0.25, 0, 0.22) (4 valleys, 0.16 eV lower) and further off at other points. Here k is in the reciprocal axes of the conventional cell. Valleys with a barrier of under 15 meV between them count as one.", "The undoped values hang on the gap, and the coefficient above all on the assumption that electrons and holes have the same relaxation time. At 600 K they hold only for a perfect crystal, since a real one's defects can outnumber so few carriers. At 300 K the gap is too wide for the sums to give them.", "The highest power factor is sought among the dopings of 10¹⁷ to 10²¹ per cm³ that give the coefficient the carriers' own sign, and leave the Fermi level within 0.5 eV of the gap. At 300, 600 and 900 K it is still rising at one of those limits. At 300 K its coefficient is under 100 μV/K in size, so the carriers' own conduction of heat would leave a poor thermoelectric."]}, "run_times": {"this_property": ["r²SCAN+SOC single point with band energies, 4 runs (14 atoms, 4×4×4 k-mesh): from 14 s (bands at 5 k-points) to 58 s (bands at 176 k-points) on 16 vCPUs (AMD EPYC), summing to 2.2 min.", "BoltzTraP2, band interpolation and Boltzmann transport (14 atoms, 13 bands, 321 irreducible k-points): 11 s on 4 vCPUs (Intel Xeon).", "BoltzTraP2, band interpolation and search for valleys (14 atoms, 13 bands, 321 irreducible k-points): 9 s on 4 vCPUs (Intel Xeon).", "Together these used 37 vCPU-minutes."]}}